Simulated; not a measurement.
{"series": "P adatoms on metals' bcc (211) faces", "what_changes": "the substrate's metal", "about": "These values are gathered from the members' own records, and the series may have further members that aren't given here. A pair of members is compared in the methods that have both. The methods disagree on it if two put it in opposite orders, each by more than any stated margin, and it's otherwise too close to tell if one is within that margin. Signs are counted likewise. A percentage is null where the mean size is within the margin. Agreement between methods doesn't show that they're right.", "quantities": [{"quantity": "barrier for hopping, in the easiest direction, in eV", "methods_and_checks": ["Plane-wave PAW in the DFT code. Sites and paths were searched on a learned potential that was corrected to each member's first method, and were converged in every semilocal one, while any hybrid's values are single points. A barrier for hopping is the highest saddle on the lowest route that was found from the adatom's lowest site to a copy of it, less that site's energy. On flat faces, mostly of metals, r²SCAN+rVV10's barriers have a median error of 26% against 87 measurements, which misses our mark of 20%."], "members": [{"member": "Mo(211)", "note": "Its own record lists a doubt.", "r²SCAN+rVV10": 0.625, "PBEsol": 0.58, "RPBE": 0.534}, {"member": "W(211)", "note": "Its own record lists a doubt.", "PBEsol": 0.607, "r²SCAN+rVV10": 0.652, "RPBE": 0.584}], "agreement": {"margin": 0.02, "all methods": {"on_each_member's_sign": {"agree": 2, "disagree": 0}, "on_each_pair's_order": {"agree": 1, "disagree": 0}}, "PBEsol against r²SCAN+rVV10": {"on_each_member's_sign": {"agree": 2, "disagree": 0}, "on_each_pair's_order": {"agree": 1, "disagree": 0}, "mean_difference": -0.045, "mean_absolute_difference_as_percent_of_the_mean_size": 7.0, "mean_absolute_difference_in_changes_between_members_as_percent_of_their_mean_size": 0.0}, "RPBE against r²SCAN+rVV10": {"on_each_member's_sign": {"agree": 2, "disagree": 0}, "on_each_pair's_order": {"agree": 1, "disagree": 0}, "mean_difference": -0.0795, "mean_absolute_difference_as_percent_of_the_mean_size": 12.5, "mean_absolute_difference_in_changes_between_members_as_percent_of_their_mean_size": 85.2}}}, {"quantity": "barrier for hopping, in any other direction, in eV", "methods_and_checks": ["Plane-wave PAW in the DFT code. Sites and paths were searched on a learned potential that was corrected to each member's first method, and were converged in every semilocal one, while any hybrid's values are single points. A barrier for hopping is the highest saddle on the lowest route that was found from the adatom's lowest site to a copy of it, less that site's energy. On flat faces, mostly of metals, r²SCAN+rVV10's barriers have a median error of 26% against 87 measurements, which misses our mark of 20%."], "members": [{"member": "Mo(211)", "note": "Its own record lists a doubt.", "r²SCAN+rVV10": 1.345, "PBEsol": 1.427, "RPBE": 1.13}, {"member": "W(211)", "note": "Its own record lists a doubt.", "PBEsol": 1.237, "r²SCAN+rVV10": 1.153, "RPBE": 0.963}], "agreement": {"margin": 0.02, "all methods": {"on_each_member's_sign": {"agree": 2, "disagree": 0}, "on_each_pair's_order": {"agree": 1, "disagree": 0}}, "PBEsol against r²SCAN+rVV10": {"on_each_member's_sign": {"agree": 2, "disagree": 0}, "on_each_pair's_order": {"agree": 1, "disagree": 0}, "mean_difference": 0.083, "mean_absolute_difference_as_percent_of_the_mean_size": 6.6, "mean_absolute_difference_in_changes_between_members_as_percent_of_their_mean_size": 1.0}, "RPBE against r²SCAN+rVV10": {"on_each_member's_sign": {"agree": 2, "disagree": 0}, "on_each_pair's_order": {"agree": 1, "disagree": 0}, "mean_difference": -0.203, "mean_absolute_difference_as_percent_of_the_mean_size": 16.2, "mean_absolute_difference_in_changes_between_members_as_percent_of_their_mean_size": 13.0}}}, {"quantity": "adsorption energy, in eV", "methods_and_checks": ["Plane-wave PAW in the DFT code. Sites and paths were searched on a learned potential that was corrected to each member's first method, and were converged in every semilocal one, while any hybrid's values are single points. An adsorption energy is from the clean slab and the free atom, and is negative where the atom binds. Against 26 measured adsorption energies of metal atoms, nearly all on metals, r²SCAN+rVV10's median error is 26% (0.53 eV; always guessing the measured median gives 15%), and it binds too strongly in 21. That misses our mark of 10%."], "members": [{"member": "Mo(211)", "note": "Its own record lists a doubt.", "r²SCAN+rVV10": -6.141, "PBEsol": -6.417, "RPBE": -5.444}, {"member": "W(211)", "note": "Its own record lists a doubt.", "PBEsol": -6.488, "r²SCAN+rVV10": -6.231, "RPBE": -5.54}], "agreement": {"margin": 0.02, "all methods": {"on_each_member's_sign": {"agree": 2, "disagree": 0}, "on_each_pair's_order": {"agree": 1, "disagree": 0}}, "PBEsol against r²SCAN+rVV10": {"on_each_member's_sign": {"agree": 2, "disagree": 0}, "on_each_pair's_order": {"agree": 1, "disagree": 0}, "mean_difference": -0.267, "mean_absolute_difference_as_percent_of_the_mean_size": 4.3, "mean_absolute_difference_in_changes_between_members_as_percent_of_their_mean_size": 21.1}, "RPBE against r²SCAN+rVV10": {"on_each_member's_sign": {"agree": 2, "disagree": 0}, "on_each_pair's_order": {"agree": 1, "disagree": 0}, "mean_difference": 0.694, "mean_absolute_difference_as_percent_of_the_mean_size": 11.2, "mean_absolute_difference_in_changes_between_members_as_percent_of_their_mean_size": 6.7}}}]}